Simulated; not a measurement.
{"formula": "HgGeSb2", "space_group": "I-42d", "property": "phonon-limited electrical resistivity", "method": {"name": "An attempt at harmonic phonons and their coupling to the electrons by linear response in PBEsol, with spin–orbit coupling, and then at the Boltzmann equation, whose result our own script scales to the converged plasma energy", "program": "dft"}, "notes": ["The second relaxation and the linear response have no dispersion forces.", "The second relaxation has no spin–orbit coupling.", "It's in PBEsol since we don't run r²SCAN's linear response with spin–orbit coupling."], "caution": "Some of these results are doubtful; see the notes after them.", "structure": {"cell": {"a": 6.351, "c": 12.296}, "sites": [["Hg", "4a", 0, 0, 0], ["Ge", "4b", 0, 0, 0.5], ["Sb", "8d", 0.2674, 0.25, 0.125]], "relaxed_in": "r²SCAN+rVV10", "starting_structure": "a calculated one from the Alexandria database"}, "values": {"resistivity_300K_microohm_cm": null}, "ground_state": {"method": "r²SCAN+rVV10", "program": "dft", "energy_above_hull_meV_per_atom": 97, "magnetic_order": "none"}, "notes_on_the_results": {"notes": ["No value is given. It is a semimetal or a poor metal, with a plasma energy of 1.5 eV in PBEsol, whose few carriers depend too much on the functional and the mesh.", "The run for the linear response has 3.4 times as many states at the Fermi level as the ground state's, so its coupling could be that of another state. Relaxed again, its volume is the same. The run's numbers follow all the same. They may be far off.", "The DFT code relaxed the crystal again in PBEsol, where its volume is the same. Linear response gave its harmonic phonons and their coupling to the electrons, with spin–orbit coupling, on a mesh that stands for a supercell 12 Å wide. The electrons' smearing of 0.4 eV, with which the phonons were calculated, can hide a weak charge-density wave. For the sums over the Fermi surface, the phonons and their coupling were interpolated onto a much denser mesh.", "By the Boltzmann equation, phonons give a perfect crystal 42.5 μΩ cm at 300 K, as the inverse of its mean conductivity. It is 43.8 in the plane of a and b, and 40.1 along c.", "Carriers, in PBEsol: a plasma energy of 1.50 eV, 0.08 states per eV per atom at the Fermi level, and a root mean square speed of 0.58 × 10⁶ m/s. The plasma energy is a root mean square over directions. It is 1.47 in the plane of a and b, and 1.55 along c.", "Scattering: λ = 0.08, and λ_tr = 0.08 with each collision counted by how much it turns the current. Half of λ_tr comes from phonons under 6.5 meV. The lifetime, by Drude's formula, is 51.5 fs.", "In μΩ cm, the resistivity is 1207 λ_tr over the square of the plasma energy in eV, times 0.98 for how fully 300 K excites the phonons, and times 1.00 for the rest: the current favours the states that scatter least, and the bands change within kT of the Fermi level. With only the temperature and the phonons' excitation changed, as in Ziman's formula, it rises by 0.347% per K at 300 K, and falls to 8.79 μΩ cm at 77 K, where that formula errs high. Half of the resistivity at 77 K comes from phonons under 4.7 meV.", "The mean free path, weighted by the current, is 31.4 nm. A square wire 8 nm wide along c, the best of three directions at right angles, would have 167 μΩ cm, if its walls scatter every electron diffusely. Wires in other directions may differ: in our two tests on cubic metals, they gave up to 7% more in NiAl, and about twice as much in ReO₃.", "By Drude's formula, the resistivity is scaled from the plasma energy on the Fermi surface's mesh to the converged one. The mean free path isn't scaled, and its change with the mesh isn't given. With an eighth of the points on the mesh for the Fermi surface, the resistivity comes out within 1%, and changes by up to 2% along single directions, and the wire's differs by 1%. The full mesh's density of states is within 3% of the converged one. The phonons' own mesh wasn't refined. The phonons were calculated directly at none of the wavevectors that would double the primitive cell, so an instability there could be missed.", "The remaining notes are on the crystal's structure and ground state.", "The ground state's bands, in r²SCAN+rVV10, touch or overlap only slightly, and that functional can close a real gap."], "on_the_method": {"known_error": "In our tests on 16 heavy metals it gave 0.6 to 1.3 times the measured resistivities, and typically 0.85 times. Those runs had passed the checks that this one failed."}}, "run_times": {"this_property": ["PBEsol single point, 3 runs (8 atoms): from 5 s (36 k-points) to 23 s (392 k-points) on 4 vCPUs (Intel Xeon), summing to 40 s.", "PBEsol relaxation (8 atoms, 75 k-points, 5 steps): 14 s on 4 vCPUs (Intel Xeon).", "PBEsol+SOC DFPT electron–phonon coupling with its ground state, Boltzmann resistivity and Eliashberg equations (8 atoms, 243 k-points, 9-point q-mesh, 4,608-point fine k- and q-mesh): 8.2 h on 60 vCPUs (Intel Xeon).", "Together these used 489 vCPU-hours."]}}